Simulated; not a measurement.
{"formula": "ThCoBi", "space_group": "F-43m", "property": "refractive index and optical absorption", "method": {"name": "r²SCAN by independent particles, moved to HSE06's gap, without excitons, local fields, phonons or spin–orbit coupling", "program": "dft", "known_error": "In our tests on 54 crystals with direct gaps over 1.2 eV, it missed the refractive index measured below the gap by 3% on average, while Abbe numbers were about a quarter too high, and absorption near the edge was often only half the measured."}, "notes": ["The onsets share the error of HSE06's gap. In our tests on eight compounds of Cr, Fe, Co or Ni without moments, HSE06's gap was always wider than the measured one, by 0.5 to 2.3 eV, about as much as it lay above plain r²SCAN's.", "The remaining notes are on the crystal's structure and ground state.", "r²SCAN puts the magnetic metals Cr, Fe and Co too low in energy beside many of their compounds, so one that has been made can seem unstable, most of all where that element is among its competing phases."], "caution": "Some of these results are doubtful; see the notes after them.", "values": {"refractive_index_at_long_wavelengths": 4.34, "electronic_permittivity": 18.8, "refractive_index_at_589_nm": 4.77, "abbe_number": null, "onset_of_direct_absorption_at_1_per_μm_eV": 1.72, "onset_above_band_gap_eV": 0.63, "onset_of_direct_absorption_at_10_per_μm_eV": 1.79, "direct_absorption_at_589_nm_per_μm": 72, "efficiency_of_an_ideal_solar_cell_0.5_μm_thick_by_direct_absorption_percent": 16.2}, "structure": {"cell": {"a": 6.599}, "sites": [["Th", "4a", 0, 0, 0], ["Co", "4c", 0.25, 0.25, 0.25], ["Bi", "4b", 0.5, 0.5, 0.5]], "relaxed_in": "r²SCAN", "starting_structure": "a calculated one from the Alexandria database"}, "ground_state": {"method": "r²SCAN", "program": "dft", "energy_above_hull_meV_per_atom": 61, "magnetic_order": "none"}, "notes_on_the_results": {"notes": ["Every transition is moved up by 0.56 eV, which makes the least direct gap 1.63 eV, as in HSE06. The band gap in HSE06 is 1.08 eV, and without phonons nothing is absorbed between the two.", "The transition across r²SCAN's least direct gap, at Γ, is allowed: its Kane energy 2|p|²/m is 4.72 eV, as a mean over polarisations. That is summed over the 3 transitions within about 0.03 eV of the lowest.", "Up to 9 eV, the mean ε₂, smoothed by 0.1 eV, has peaks of 33 at 2.0 eV, 31 at 3.0 eV, 22 at 4.7 eV and 5.1 at 8.6 eV.", "Light of 589 nm lies above the direct gap, so the index there is the real part of a complex one, which we haven't tested and which can change fast with the wavelength. The index doesn't rise from 656 nm to 486, where it is 7.03 and 4.70, so it has no Abbe number.", "Sunlight (AM1.5G) offers 44.5 mA/cm² above the band gap of 1.08 eV, of which a film 500 nm thick on a mirror, with no reflection at its front, absorbs 22.8 by direct transitions. With only the radiative loss of a perfect absorber with that gap, a film's efficiency would be 16.2%. With so indirect a gap a real film also absorbs with a phonon's help, as silicon does, and could be far more efficient.", "Spin–orbit coupling, which is left out, narrows the least direct gap by 0.40 eV, and may move the onsets by as much. A solar cell's efficiency could be far from this one.", "The remaining notes are on the crystal's structure and ground state.", "Spin–orbit coupling narrows the gap in r²SCAN little, if at all. In our tests on such compounds of Pb, Bi or Po, that gap was typically 20 to 30% narrower than HSE06's, which may itself be too wide."]}, "run_times": {"this_property": ["HSE06 single point with band energies (3 atoms, 6×6×6 k-mesh, bands at 4 k-points): 10 s on 16 vCPUs (Intel Xeon).", "r²SCAN single point with independent-particle optics (3 atoms, 432 k-points, 54 bands, k·p interpolation between the k-points): 31 s on 4 vCPUs (Intel Xeon).", "r²SCAN single point with independent-particle optics (3 atoms, 432 k-points, 1 k-point for the optics, 23 empty bands): 12 s on 4 vCPUs (Intel Xeon).", "Together these used 5.5 vCPU-minutes."]}}